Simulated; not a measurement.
{"formula": "Ti2O3", "space_group": "P-1", "property": "relaxed structure and ground state", "method": {"name": "r²SCAN+U (U = 1.4 eV on Ti)", "program": "dft", "in_general": "The crystal is relaxed with density functional theory in a plane-wave PAW code, using r²SCAN+U, with spin. That is r²SCAN, a meta-GGA functional, with Dudarev's U of 1.4 eV on Ti, 1 eV on V, 1 eV on Cr, 1.7 eV on Mn, 2.5 eV on Fe, 2.3 eV on Co, 2.4 eV on Ni, 2.7 eV on Mo and 3 eV on W. DFT starts from a learned potential's guess (PET-MAD or PET-OMat) where that lies near the starting structure, and from the starting structure too where the guess goes far. A few collinear magnetic orders are tried wherever a moment survives, and the relaxation keeps the starting symmetry unless such an order, or an order of the orbitals, lowers it. All this is at 0 K, for perfectly ordered crystals, without zero-point energy, spin–orbit coupling or long-range dispersion forces. Each U acts on the metal's d orbitals, made orthogonal to its neighbours' orbitals. Shinagawa et al. fitted the values to oxides' enthalpies and cathodes' voltages (2026, arXiv:2611.35542), and we refitted V's and Fe's to measured enthalpies, since theirs act on other orbitals and are too strong on these. With a U the d electrons can settle in several states, so the DFT code searches for the lowest within the cell. Where its orbitals have less symmetry than the crystal, the atoms are free to follow. Bonding puts some charge into orbitals that are formally empty, most often under 0.4 of an electron for each orbital and spin, but up to about 0.75 in those that point at the anions around trivalent or tetravalent Mn or Ni. So a d shell's printed occupations add up to more than its ion's count, by about 0.3 for a divalent ion in an oxide, 1 for a trivalent one, 2 for a tetravalent one, and 2 to 4.5 where it is formally empty.", "caveats": ["The reference energies of O₂, F₂, Cl₂ and each metal with a U, and most values of U, were fitted to measured formation enthalpies, which may have included this crystal's."]}, "structure": {"cell": {"a": 5.15, "b": 5.218, "c": 5.5, "alpha": 118.08, "beta": 90.31, "gamma": 119.2}, "sites": [["Ti", "2i", 0.1432, 0.2901, 0.4471], ["Ti", "2i", 0.3527, 0.7088, 0.056], ["O", "2i", 0.0566, 0.7962, 0.2407], ["O", "2i", 0.2419, 0.8115, 0.7491], ["O", "2i", 0.4601, 0.5027, 0.2542]], "relaxed_in": "r²SCAN+U (U = 1.4 eV on Ti)", "starting_structure": "a measured one from the Crystallography Open Database", "before_relaxation": {"space_group": "R-3c", "cell": {"a": 5.149, "c": 13.642}, "sites": [["Ti", "12c", 0, 0, 0.155], ["O", "18e", 0.317, 0, 0.25]]}}, "values": {"volume_Å3_per_atom": 10.84, "density_g_per_cm3": 4.4, "formation_energy_eV_per_atom": -3.134, "band_gap_eV": 0.86, "least_direct_gap_eV": 0.88, "magnetic_order": "antiferromagnetic", "net_spin_moment_μB_per_formula_unit": 0.0, "largest_atomic_spin_moment_μB": 0.64}, "measured": ["Measured at an unlisted temperature, in space group R-3c: a = 5.149 Å and c = 13.642 Å (Zeitschrift für Kristallographie 117, 235, 1962; COD 9008082). The relaxed volume is 3.8% larger. The relaxed crystal is less symmetric than the measured one: its cell's shape differs by strains of up to 1.3%, and its atoms are displaced by up to 0.13 Å."], "notes_on_the_results": {"notes": ["Relaxed Ti₂O₃: space group P-1, which is within 0.1 Å of space group C2/c, 10 atoms in the primitive cell, 10.84 Å³ per atom, 4.40 g/cm³", "The crystal began in space group R-3c with 10 atoms in the primitive cell, and lost some of that symmetry.", "Neighbours: Ti1 has 6 O at 1.95 to 2.19 Å [TiO₆ octahedron, uneven bonds, angles 80 to 103°]. Ti2 has 6 O at 1.96 to 2.15 Å [TiO₆ octahedron, angles 80 to 104°]. O1 has 4 Ti at 1.96 to 2.13 Å. O2 has 4 Ti at 1.95 to 2.19 Å. O3 has 4 Ti (1 at 2.04, 2 at 2.08 and 1 at 2.09 Å). The shortest Ti–Ti distance is 2.82 Å.", "Formation energy: −3.134 eV per atom, from Ti's fitted energy and O₂'s fitted energy.", "Magnetism: undecided, since a lower state was reached whose orders weren't searched. The results here are for the lowest of those that were, which is antiferromagnetic, with no net moment. Spins are opposed in all of the Ti1–Ti2 pairs at 2.82 Å and in all of the Ti1–Ti1 pairs at 3.00 Å. The spins form (1 0 −2) layers 1.2 Å apart, two up and two down. The moments within atomic spheres, whose radii are about 0.4 of each atom's shortest bond and so grow with it, are Ti1 ±0.64, Ti2 ±0.64 μB.", "This is the lowest state, but for one that is told of below, found from 19 collinear starts. On one structure close to the final one, rougher runs with fewer k-points give the states these energies in meV per Ti, by the share of Ti–Ti pairs that are opposed: all at 2.71 Å, 2/3 at 3.04 Å and 1/3 at 3.77 Å, −196; this order (all at 2.71 Å, half at 3.04 Å and half at 3.77 Å), −194; all at 2.71 Å, all at 3.04 Å and none at 3.77 Å, −193; all at 2.71 Å, none at 3.04 Å and all at 3.77 Å, −191; parallel, 0. With each relaxed and with the full k-points, this state lies 120 meV per Ti below the state without moments. The order that is lowest in the list ends 3.7 meV per Ti above this one. The list leaves out further states, from −87 up. In the list, the state at 0 is a metal.", "Relaxed from the opposed order's structure and larger moments, the crystal reaches a state with parallel spins that lies 0.8 meV per Ti below this one, with a gap of about 0.7 eV. So it would distort, and the differences above are the undistorted crystal's. The orders weren't searched there, so none is settled, and no difference between them is counted.", "Occupations of the d shells' natural orbitals, out of 1 for each spin, with U = 1.4 eV on Ti: Ti1, majority 0.94, 0.25, 0.19, 0.13, 0.11 and minority 0.22, 0.18, 0.12, 0.10, 0.09; Ti2, majority 0.92, 0.24, 0.20, 0.13, 0.12 and minority 0.22, 0.19, 0.12, 0.10, 0.08.", "These electrons may settle in several states, and this is the lowest that a search found in this cell. Their orbitals have less symmetry than the starting structure, and the atoms were free to follow. A run that starts from free atoms' orbitals, with high parallel spins, ends instead in a metal. Before any relaxation, that lies 29 meV per atom above the lowest state that a search of the orbitals finds.", "Band gap (r²SCAN+U): 0.86 eV, indirect. The least direct gap is 0.88 eV. That is in the zone of the magnetic cell, which is twice as large as the crystal's primitive cell and folds its bands."]}, "run_times": {"this_calculation": ["r²SCAN+U single point, 41 runs: from 5 s (10 atoms, 5×5×5 k-mesh, light settings) to 4.4 min (10 atoms, 108 k-points, spin-polarised) on 4 vCPUs, summing to 38 min.", "r²SCAN+U single point, 7 runs (spin-polarised): from 17 s (20 atoms, 108 k-points, light settings) to 2.3 min (20 atoms, 256 k-points) on 16 vCPUs, summing to 7.0 min.", "r²SCAN+U search for the lowest filling of the orbitals, 6 runs (spin-polarised, light settings): from 41 s to 6.0 min (both of those: 10 atoms, 3×3×3 k-mesh) on 4 vCPUs, summing to 13 min.", "r²SCAN+U relaxation, 16 runs: from 22 s (10 atoms, 108 k-points, spin-polarised, 7 steps) to 11 min (20 atoms, 98 k-points, spin-polarised, 18 steps) on 16 vCPUs, summing to 44 min.", "r²SCAN+U single point with band energies, 3 runs (20 atoms, 256 k-points, spin-polarised): from 1.9 min (bands at 41 k-points) to 2.8 min (bands at 306 k-points) on 16 vCPUs (Intel Xeon), summing to 6.6 min.", "Together these used 19 vCPU-hours."]}}